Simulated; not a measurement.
{"formula": "C20H12Cl2HgN2", "space_group": "P2/c", "property": "orbital make-up of the electronic states", "method": {"name": "r²SCAN+rVV10, with Löwdin's projections of the states", "program": "our DFT code", "known_error": "In our tests on 61 crystals, our DFT code and VASP agreed within 0.05 eV on a centre and 1 point on a share nine times in ten, but another choice of orbitals often changes a share by 10 to 60% of itself, and typically moves a centre by 0.1 eV, or by 0.3 for an early metal's d and 0.7 for a metal's p."}, "notes": ["Our DFT code projects the states on free atoms' orbitals, made orthogonal by Löwdin's method, and our own script averages over energy, so counts and shares are approximate.", "A shell's centre is the mean energy of the middle 80% of its filled states, over all its element's atoms, and its marks are the means around their 10% and 90% points. Its count includes its share of the bonds, so a formally empty shell has one too.", "Energies are from the valence-band top, and states are counted down to −12 eV, or −17 for Hg 5d. A shell may have gaps between its marks, so its centre is a mean and needn't be a level. Weight in a distant band can pull a mark far out, and the centre too.", "The shares of the highest filled and the lowest empty state are means over any states that are degenerate with them. Those within 0.3 eV can differ, since a flatter band nearby can outweigh that state.", "The rest of the states lies in shells that aren't named, such as most elements' outer s, or in no orbital, as between the atoms. Most metals' empty p shells aren't projected on, so their neighbours' counts and shares take in part of that weight.", "These states are calculated without spin–orbit coupling, which would split Hg 5d.", "The remaining notes are on the crystal's structure and ground state.", "The gap in r²SCAN+rVV10 is typically 20 to 30% too narrow, by our tests."], "caution": "Some of these results are doubtful; see the notes after them.", "structure": {"cell": {"a": 12.315, "b": 4.771, "c": 15.247, "beta": 98.98}, "sites": [["N", "4g", 0.1241, 0.2049, 0.1925], ["H", "4g", 0.0368, 0.2181, 0.0658], ["H", "4g", 0.1501, 0.1488, 0.5063], ["H", "4g", 0.2202, 0.1708, 0.3151], ["H", "4g", 0.3202, 0.1591, 0.9188], ["H", "4g", 0.3434, 0.197, 0.7665], ["H", "4g", 0.4283, 0.2068, 0.3532], ["Hg", "2e", 0, 0.5322, 0.25], ["C", "4g", 0.105, 0.1186, 0.108], ["C", "4g", 0.168, 0.0838, 0.575], ["C", "4g", 0.2086, 0.0935, 0.2473], ["C", "4g", 0.2561, 0.2035, 0.6322], ["C", "4g", 0.2763, 0.1091, 0.7203], ["C", "4g", 0.3222, 0.4107, 0.6014], ["C", "4g", 0.3778, 0.4119, 0.0728], ["C", "4g", 0.3992, 0.0883, 0.9532], ["C", "4g", 0.4395, 0.2055, 0.0366], ["C", "4g", 0.459, 0.1142, 0.4172], ["Cl", "4g", 0.1117, 0.3743, 0.8894]], "relaxed_in": "r²SCAN+rVV10", "starting_structure": "a measured one from the Crystallography Open Database"}, "values": {"filled_shells": {"N 2p": {"electrons_per_atom": 3.6, "centre_eV": -4.51, "lower_mark_eV": -10.0, "upper_mark_eV": -1.1}, "H 1s": {"electrons_per_atom": 0.7, "centre_eV": -6.17, "lower_mark_eV": -10.2, "upper_mark_eV": -3.7}, "Hg 5d": {"electrons_per_atom": 9.9, "centre_eV": -5.75, "lower_mark_eV": -6.5, "upper_mark_eV": -3.7}, "C 2p": {"electrons_per_atom": 2.8, "centre_eV": -4.94, "lower_mark_eV": -9.8, "upper_mark_eV": -1.3}, "Cl 3p": {"electrons_per_atom": 5.6, "centre_eV": -1.94, "lower_mark_eV": -4.2, "upper_mark_eV": -1.1}}, "shares_within_0.3_eV_of_the_valence_band_top_percent": {"C 2p": 92, "N 2p": 6, "the rest": 1}, "shares_within_0.3_eV_of_the_conduction_band_bottom_percent": {"C 2p": 84, "N 2p": 13, "the rest": 3}, "shares_of_the_highest_filled_state_percent": {"C 2p": 94, "N 2p": 5}, "shares_of_the_lowest_empty_state_percent": {"C 2p": 82, "N 2p": 14, "the rest": 4}}, "ground_state": {"method": "r²SCAN+rVV10", "program": "our DFT code", "energy_above_hull_meV_per_atom": 339, "magnetic_order": "none"}, "notes_on_the_results": {"notes": ["What a shell has below the lowest energy that is counted, as in the 2s bands of N, O and F, is left out, so its count can be short. That limit may run through a band here, so the marks and centres of H 1s may depend on it."]}, "run_times": {"this_property": ["Our DFT code, r²SCAN+rVV10 single point with density of states (74 atoms, 54 k-points, 240-point k-mesh for the density of states): 3.3 min on 16 vCPUs (AMD EPYC)."]}}